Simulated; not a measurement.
{"formula": "LiAcNpO5", "space_group": "C2/c", "property": "relaxed structure and formation energy", "method": {"name": "r²SCAN+U (U = 1 eV on Np)", "program": "dft", "known_error": "On 18 oxides and halides of Np and Pu in our tests, each left out of the fit of its elements' energies, it missed measured formation enthalpies by 0.04 eV per atom on average, but, partly against estimated enthalpies, it put some halides 0.05 to 0.27 too low."}, "notes": ["A learned potential took the relaxation's first steps, and DFT finished it. No distortion of lower symmetry was looked for, except any that an order of spins or orbitals brings, so the crystal may be unstable against one.", "The values with spin–orbit coupling rest on a further run, with no atom moved and the spins started along c. All the others leave it out.", "The hull is built from a list of measured and predicted phases of these elements, in the same method. Most of those were relaxed by a learned potential and then loosely by DFT, which in a few left the potential's cell as it was.", "The energies of the metals with a U, and of O₂, F₂ and Cl₂, each have a shift that is fitted to measured formation enthalpies.", "A label such as O1 counts that element's sites, in the structure's order.", "The formation energy is relative to bcc Li, fcc Ac, Np's fitted energy and O₂'s fitted energy.", "Our list of phases has no other structure of this formula, so none was compared.", "The moments on neptunium are the spins alone, without the orbital moment, which opposes the spin and is usually as large or larger. The real moments on neptunium, and their order, may be quite different, or they may vanish.", "Actinium and neptunium have no stable isotopes, so this crystal is radioactive.", "The formation energy isn't corrected for spin–orbit coupling.", "In our tests on NpO₂ and PuO₂, the gap in r²SCAN+U was 0.9 to 1.4 eV too narrow (against the measured gaps in McCleskey et al., J. Appl. Phys. 113, 013515, 2013).", "With spin–orbit coupling a gap in r²SCAN+U is usually too narrow, so it needn't be nearer the real one than the gap without.", "r²SCAN+U can choose the wrong magnetic order, or give one to a crystal that really has none."], "caution": "Some of these results are doubtful; see the notes after them.", "values": {"formation_energy_eV_per_atom": -3.144, "energy_above_hull_meV_per_atom": 0, "band_gap_eV": 2.57, "gap_is_direct": false, "least_direct_gap_eV": 2.58, "density_g_per_cm3": 7.52, "volume_Å3_per_atom": 15.21, "magnetic_order": "antiferromagnetic", "kind_of_order_is_decided_in_this_method": true, "net_moment_μB_per_formula_unit": 0.0, "band_gap_with_spin_orbit_eV": 2.13, "dimensions_of_bonding": 3, "is_polar": false, "nearest_neighbours_Å": {"Li–O": 1.97, "Np–O": 2.0, "Ac–O": 2.46}, "neighbours": {"Li": "4 O (2 at 1.97 and 2 at 2.02 Å) [LiO₄ tetrahedron, angles 96 to 119°]", "Ac": "9 O (7 at 2.46 to 2.86 and 2 at 3.55 Å) and 1 Li at 3.42 Å [2 more O at 3.99 Å]", "Np": "6 O (2 at 2.00, 2 at 2.06 and 2 at 2.12 Å) [NpO₆ octahedron, angles 83 to 97°]", "O1": "2 Np at 2.12 Å (137° apart) and 1 Ac at 2.46 Å", "O2": "1 Li at 1.97 Å, 1 Np at 2.06 Å and 2 Ac at 2.58 and 2.86 Å", "O3": "1 Np at 2.00 Å, 1 Li at 2.02 Å and 2 Ac at 2.56 and 3.55 Å"}, "shortest_distances_of_other_pairs_Å": {"Li–Np": 3.61, "Ac–Np": 3.63, "Np–Np": 3.94}, "lowest_mixture_of_other_formulas": [{"formula": "Li2NpO4", "space_group": "Pnma", "share_of_atoms": 0.438, "formation_energy_eV_per_atom": -2.728, "structure_is_by_analogy": true}, {"formula": "AcNpO4", "space_group": "C2/c", "share_of_atoms": 0.3, "formation_energy_eV_per_atom": -3.576, "structure_is_from": "our own calculations"}, {"formula": "Ac6NpO12", "space_group": "R-3", "share_of_atoms": 0.237, "formation_energy_eV_per_atom": -3.66, "structure_is_from": "Alexandria"}, {"formula": "O2", "share_of_atoms": 0.025}], "energy_above_that_mixture_meV_per_atom": -8}, "structure": {"cell": {"a": 6.895, "b": 9.678, "c": 7.879, "beta": 112.2}, "sites": [["Li", "4e", 0, 0.3122, 0.25], ["Ac", "4e", 0, 0.6656, 0.25], ["Np", "4a", 0, 0, 0], ["O", "4e", 0, 0.9194, 0.25], ["O", "8f", 0.0993, 0.1963, 0.0928], ["O", "8f", 0.1968, 0.4519, 0.4197]], "relaxed_in": "r²SCAN+U (U = 1 eV on Np)", "before_relaxation": {"source": "a calculated one from the Alexandria database", "space_group": "C2/c", "cell": {"a": 7.161, "b": 9.725, "c": 8.071, "beta": 115.54}, "sites": [["Li", "4e", 0, 0.3113, 0.25], ["Ac", "4e", 0, 0.6737, 0.25], ["Np", "4a", 0, 0, 0], ["O", "4e", 0, 0.9284, 0.25], ["O", "8f", 0.0955, 0.2019, 0.084], ["O", "8f", 0.2008, 0.456, 0.4038]]}}, "notes_on_the_results": {"notes": ["Through its 4 O, Li shares edges with 3 Ac, and corners with 2 Ac and 4 Np. Through its 9 O, Ac shares edges with 3 Li, 4 Ac and 4 Np, and corners with 2 Li and 2 Np. Through its 6 O, Np shares edges with 4 Ac, and corners with 4 Li, 2 Ac and 2 Np (Np–O–Np 137°).", "Occupations of the f shells' natural orbitals, out of 1 for each spin, with U = 1 eV on Np: Np, majority 0.99, 0.44, 0.38, 0.28, 0.15, 0.14, 0.10 and minority 0.33, 0.28, 0.20, 0.14, 0.13, 0.10, 0.00. These 5f orbitals are found without spin–orbit coupling, which would mix them, so the real states are combinations of them.", "The electrons with a U may settle in several states, and this is the lowest that a search found in this cell.", "The band gap is indirect, from the zone-boundary point k = (0, 1, 0) to the zone-boundary point k = (0.5, 0.5, 0). The least direct gap lies at the zone-boundary point k = (0, 1, 0). Here k is in the reciprocal axes of the conventional cell."]}, "run_times": {"relaxation_and_ground_state": ["The learned potential PET-OMat, first guess at the structure, which DFT may not use (16 atoms): 10 s on 4 vCPUs (AMD EPYC).", "r²SCAN+U single point, 8 runs (16 atoms): from 15 s (45 k-points, light settings) to 1.8 min (24 k-points, spin-polarised, light settings) on 4 vCPUs, summing to 5.8 min.", "r²SCAN+U single point, 10 runs (spin-polarised): from 24 s (16 atoms, 45 k-points, light settings) to 89 s (16 atoms, 160 k-points) on 16 vCPUs (Intel Xeon), summing to 7.8 min.", "r²SCAN+U search for the lowest filling of the orbitals, 2 runs (16 atoms, 12 k-points, spin-polarised, light settings): 38 to 81 s each on 4 vCPUs.", "r²SCAN+U relaxation (16 atoms, 45 k-points, spin-polarised, 13 steps): 80 s on 16 vCPUs (AMD EPYC).", "r²SCAN+U single point with band energies, 4 runs (16 atoms, spin-polarised): from 26 s (24 k-points, bands at 17 k-points) to 2.1 min (160 k-points, bands at 60 k-points) on 16 vCPUs (Intel Xeon), summing to 5.7 min.", "r²SCAN+U+SOC single point with band energies, 2 runs (16 atoms, 24 k-points): 45 s (bands at 17 k-points) and 6.3 min (with a search for the band edges over many further k-points) on 16 vCPUs.", "Together these used 6.4 vCPU-hours."]}}